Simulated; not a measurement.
{"formula": "Ni2HfAl", "space_group": "Fm-3m", "property": "relaxed structure and ground state", "method": {"name": "rVV10", "program": "VASP 6.6.1", "in_general": "The crystal is relaxed with density functional theory in VASP, a plane-wave PAW code, using rVV10, a nonlocal van der Waals functional, with spin. DFT starts from a learned potential's guess (PET-MAD or PET-OMat) where that lies near the starting structure, and from the starting structure too where the guess goes far. A few collinear magnetic orders are tried wherever a moment survives, and the relaxation keeps the starting symmetry unless such an order lowers it. All this is at 0 K, for perfectly ordered crystals, without zero-point energy, spin–orbit coupling or a Hubbard U. VASP gives the energies, forces and stresses, and our own optimiser moves the atoms and the cell, with the stress corrected for the finite cutoff."}, "values": {"volume_Å3_per_atom": 14.29, "density_g_per_cm3": 9.38, "formation_energy_eV_per_atom": -0.624, "band_gap_eV": 0.0, "magnetic_order": "none"}, "structure": {"cell": {"a": 6.115}, "sites": [["Ni", "8c", 0.25, 0.25, 0.25], ["Hf", "4a", 0, 0, 0], ["Al", "4b", 0.5, 0.5, 0.5]], "relaxed_in": "rVV10", "starting_structure": "a calculated one from the Materials Project", "before_relaxation": {"space_group": "Fm-3m", "cell": {"a": 6.03}, "sites": [["Ni", "8c", 0.25, 0.25, 0.25], ["Hf", "4a", 0, 0, 0], ["Al", "4b", 0.5, 0.5, 0.5]]}}, "notes_on_the_results": {"notes": ["Relaxed Ni₂HfAl: space group Fm-3m, 4 atoms in the primitive cell, 14.29 Å³ per atom, 9.38 g/cm³", "Neighbours: Ni has 4 Al at 2.65 Å, 4 Hf at 2.65 Å and 6 Ni at 3.06 Å. Hf has 8 Ni at 2.65 Å and 6 Al at 3.06 Å. Al has 8 Ni at 2.65 Å and 6 Hf at 3.06 Å.", "Formation energy: −0.624 eV per atom, from ferromagnetic fcc Ni (space group Fm-3m), hcp Hf (space group P6_3/mmc) and fcc Al (space group Fm-3m).", "Magnetism: no moments. No lower state came from starting with parallel or opposed spins.", "Band gap (rVV10): none, so it is a metal. The density of states at the Fermi level, averaged over about 0.1 eV, is 0.73 per eV per atom."]}, "run_times": {"this_calculation": ["VASP, rVV10 single point, 11 runs (light settings): from 19 s (4 atoms, 432 k-points) to 2.4 min (8 atoms, 256 k-points, spin-polarised) on 16 vCPUs, summing to 11 min.", "The learned potential PET-OMat, finite-difference Hessian to precondition DFT's relaxation, 2 runs (4 atoms): 14 to 17 s each on 4 vCPUs (Intel Xeon).", "VASP, rVV10 relaxation, 2 runs (4 atoms, 3 steps): 79 s (7×7×7 k-mesh) and 2.0 min (12×12×12 k-mesh) on 16 vCPUs.", "VASP, rVV10 single point with band energies (4 atoms, 9×9×9 k-mesh, bands at 72 k-points): 75 s on 16 vCPUs (AMD EPYC).", "Together these used 4.2 vCPU-hours."]}}